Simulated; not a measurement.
{"formula": "NiRh6Pt", "space_group": "C2/m", "property": "Bader charges", "method": {"name": "r²SCAN, with Bader's analysis of the density", "program": "our DFT code", "known_error": "In our tests on over 100 crystals, our DFT code's and VASP's mean charges of an element differed by 0.01 e in the median, and by about 0.3 e at most, in perchlorates, where our DFT code's match a calculation with all the electrons."}, "notes": ["Sites are numbered by element in the order of the structure's list, and are given only where an element's atoms differ by 0.05 e or more.", "A Bader charge is not an oxidation state: in a salt it's usually smaller, and in an alloy it also counts how the atoms share the space.", "Our own script averages the atoms' charges, and gives any maximum of the density on a bond between two like atoms of a non-metal or metalloid to those atoms.", "Electrons between the atoms, as in an electride, count as an atom's unless the density has a maximum there.", "The values leave out spin–orbit coupling.", "The remaining notes are on the crystal's structure and ground state.", "r²SCAN can give a metal moments that are too large, or that the real one lacks, and can choose the wrong order."], "structure": {"cell": {"a": 8.48, "b": 3.789, "c": 7.576, "beta": 116.53}, "sites": [["Ni", "2a", 0, 0, 0], ["Rh", "4i", 0.2457, 0, 0.3677], ["Rh", "4i", 0.2526, 0, 0.8807], ["Rh", "4i", 0.5002, 0, 0.7554], ["Pt", "2c", 0, 0, 0.5]], "relaxed_in": "r²SCAN", "starting_structure": "a calculated one from the Alexandria database"}, "values": {"mean_charges_e": {"Ni": 0.26, "Rh": 0.01, "Pt": -0.31}, "charges_of_unlike_sites_e": {"Rh1": 0.03, "Rh2": -0.03, "Rh3": 0.02}, "mean_basin_volumes_Å3": {"Ni": 10.4, "Rh": 13.8, "Pt": 15.6}}, "ground_state": {"method": "r²SCAN", "program": "our DFT code", "energy_above_hull_meV_per_atom": 37, "magnetic_order": "antiferromagnetic"}, "run_times": {"this_property": ["Our DFT code, r²SCAN single point with Bader charges (16 atoms, 480 k-points, spin-polarised): 70 s on 16 vCPUs (AMD EPYC)."]}}